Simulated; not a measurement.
{"film": "amorphous SiO₂ of low density", "guest": "Ni", "method": "Plane-wave PAW DFT in our DFT code, at Γ, in fixed periodic cells with one added atom of the guest. Many starts were proposed by a learned potential, and r²SCAN found every structure here, with a cutoff of 330 eV, coarse grids and a held total spin. Energies are single points at those structures, with a free spin and the program's search for lower electronic states, in r²SCAN, r²SCAN+rVV10 and PBEsol at 570 eV, and in HSE06 and DD-PBE0 at 510 eV. (The cutoffs are smooth, and the program's warnings quote their upper ends, 10% higher.) Another method may prefer another site, spin or path than r²SCAN's. DD-PBE0 is PBE0 with 1/ε∞ of exact exchange, here 0.51. A full shell with a wide gap was tested for a magnetic state only in r²SCAN. There is no spin–orbit coupling, and no thermal or zero-point term. A cell's highest filled and lowest empty Kohn–Sham levels are given where they lie at the guest, shifted for its images, which can put them outside the gap.", "cells": "The film is modelled by 5 periodic cells, with no surface, which were chosen from 12 for a low energy and a wide gap. Each was built from chosen groups, with no dangling bond, by Wooten, Winer and Weaire's bond switching on our own rough springs, at a chosen 1.8 g/cm³, so its chemistry is assumed, and a deposited film has more defects. The learned potential PET-MAD-S 1.6 then relaxed each, with or without a brief anneal, and kept whichever of 60 or more local disturbances lowered it, and r²SCAN+rVV10 relaxed it to zero stress. This record uses 2 of them.", "check_against_measurements": "We found no measured energy of solution or charge level to check these against. Ten ions' bonds in silica, two silicate glasses and As₂Se₃ were a mean of 3.7% from those in X-ray absorption, and mostly too long, which missed our mark of 3%. The measured ions have compensating charges nearby, which these lack, and six are in a glass of another composition.", "known_errors": "Cells scatter by a median 0.14 eV, and in 10 trials another seed's first search moved the stablest energy by a mean of 0.15 eV (each about 6% of a typical one), and at worst by 0.65 eV. In cells four times as large, 9 energies at charge +1 moved by a mean of 0.02 eV (about 1%), 16 at +2 by 0.10 eV (2%), and 10 at higher charges by 0.25 eV (5%), and at worst by 0.53 eV. About a tenth of charged sites have a potential that is centred away from the guest, and can be further off. VASP's r²SCAN, at the same structures, differed from 21 energies of solution by a mean of 0.04 eV (1.5%). A search twice as hard found a site over 0.1 eV lower for 16 of 81 charges, and ended that much higher for 3. Real films have rarer and deeper sites, and other defects, than a few small cells do, and their density may differ.", "film_alone": {"atoms_in_a_cell": {"Si": 36, "O": 72}, "density_g_per_cm3": 1.97, "r²SCAN_permittivity_at_Γ_as_a_median_of_three_cells": {"static": 3.31, "optical": 1.98}, "gap_at_Γ_eV": {"r²SCAN": 6.48, "r²SCAN+rVV10": 6.36, "PBEsol": 5.73, "HSE06": 7.53, "DD-PBE0": 10.99}}, "definitions": "An energy of solution is that of moving one atom from its own crystal (ferromagnetic fcc Ni, relaxed in each semilocal method on a dense mesh), or from the vacuum, to the lowest site found in a cell. Any electrons go to or from the middle of that method's gap. A real contact sets another Fermi level, and each eV higher adds the charge × 1 eV, so a negative energy needn't mean that the metal dissolves. A charge is the whole cell's, and needn't be the guest's oxidation state. Its images are corrected by Kumagai and Oba's scheme. Charges from −1 to +2 were tried. A learned potential relaxed over 100 starts in a cell, in its voids and its bonds, and at each charge r²SCAN relaxed the lowest few and some others. The guest replaces no atom, so a slow reaction with the film could end lower. A charge has values only if r²SCAN leaves no loose electron, hole or spin in the film in at least half of the cells, though the film's own bonds may take up or give a pair of electrons. A level under 0 or over the gap lies in a band. Two of the film's atoms count as bonded up to 0.33 Å over their covalent radii's sum, unless both are Si, Ge, B or P and they share two or more N, O or C neighbours. A bond is listed as broken or made only if their distance also changes by over 0.5 Å, and a metal's contacts with metals, Si or Ge aren't listed.", "stablest_charge_at_mid-gap": {"r²SCAN": "+1", "r²SCAN+rVV10": "+1", "PBEsol": "+1", "HSE06": "+1", "DD-PBE0": "+1"}, "its_mean_energy_of_solution_eV": {"from_its_crystal": {"r²SCAN": 2.5, "r²SCAN+rVV10": 2.45, "PBEsol": 3.07}, "from_the_free_atom": {"r²SCAN": -2.09, "r²SCAN+rVV10": -2.4, "PBEsol": -2.39, "HSE06": -2.06, "DD-PBE0": -2.11}}, "references'_moments_μB": {"the_free_atom": 2.0, "an_atom_of_its_crystal": {"r²SCAN": 0.7, "r²SCAN+rVV10": 0.7, "PBEsol": 0.6}}, "mean_charge_levels_over_the_valence_edge_eV": {"r²SCAN": {"+2/+1": 1.31, "+1/0": 3.86, "0/−1": 4.97}, "r²SCAN+rVV10": {"+2/+1": 1.32, "+1/0": 3.9, "0/−1": 4.94}, "PBEsol": {"+2/+1": 0.55, "+1/0": 2.95, "0/−1": 4.74}, "HSE06": {"+2/+1": 2.07, "+1/0": 5.14, "0/−1": 5.8}, "DD-PBE0": {"+2/+1": 4.77, "+1/−1": 8.01}}, "methods_agree_on": {"the_stablest_charge": true, "the_sign_from_its_crystal": true, "the_sign_from_the_free_atom": true}, "by_charge": {"−1": {"mean_from_its_crystal_eV": {"r²SCAN": 4.86, "r²SCAN+rVV10": 4.93, "PBEsol": 5.03}, "mean_from_the_free_atom_eV": {"r²SCAN": 0.27, "r²SCAN+rVV10": 0.09, "PBEsol": -0.43, "HSE06": 1.35, "DD-PBE0": 2.93}, "r²SCAN_lowest_sites": {"cell 1": {"from_its_crystal_eV": 4.72, "charge_correction_in_that_eV": 0.41, "film's_bonds_changed": {"broken": {"Si–O": 1}, "made": {"Si–Si": 1}}, "neighbours_Å": "O 1.81, O 1.95, Si 2.18, Si 2.36", "guest's_Bader_charge_e": 0.16, "cell's_moment_μB": 1.0, "guest's_Hirshfeld_moment_μB": 0.86, "highest_filled_level": {"over_the_film's_valence_edge_eV": 4.55, "share_on_the_guest": 0.91}, "lowest_empty_level": {"over_the_film's_valence_edge_eV": 6.24, "share_on_the_guest": 0.78}, "atoms_within_3.6_Å_of_the_guest_xyz": "O -0.89 1.44 0.65; O -0.42 -0.44 -1.85; Si 1.17 -1.63 0.86; Si 0.70 -1.72 -1.46; O 0.11 -2.51 1.80; O 1.68 -2.58 -0.37; Si -0.77 2.81 1.40; O 2.46 -1.28 1.81; Si -1.62 -0.19 -2.90; O -0.36 -2.95 -1.84; O 1.75 -1.40 -2.68; O -2.43 -2.49 0.82; Si -1.45 -2.48 2.13"}, "cell 2": {"from_its_crystal_eV": 5.01, "charge_correction_in_that_eV": 0.45, "film's_bonds_changed": {"broken": {"Si–O": 1}}, "neighbours_Å": "O 1.86, O 2.13, Si 2.13", "guest's_Bader_charge_e": 0.2, "cell's_moment_μB": 1.0, "guest's_Hirshfeld_moment_μB": 0.89, "highest_filled_level": {"over_the_film's_valence_edge_eV": 5.46, "share_on_the_guest": 0.89}, "atoms_within_3.6_Å_of_the_guest_xyz": "O -1.14 -1.08 1.00; O -0.76 -1.11 -1.66; Si 0.97 1.18 1.49; O 0.50 1.95 -2.19; Si -0.25 -2.66 -1.45; O 1.31 -2.58 -1.15; Si -2.15 -0.44 -2.24; O 0.46 0.85 3.06; O -1.28 2.95 -0.43; O 0.69 2.85 1.41; O 2.60 0.89 1.78; Si -1.04 2.42 -1.94; O -2.00 1.16 -2.32; Si -2.25 -1.15 2.09"}}}, "0": {"mean_from_its_crystal_eV": {"r²SCAN": 3.13, "r²SCAN+rVV10": 3.17, "PBEsol": 3.15}, "mean_from_the_free_atom_eV": {"r²SCAN": -1.46, "r²SCAN+rVV10": -1.68, "PBEsol": -2.31, "HSE06": -0.68, "DD-PBE0": 0.57}, "r²SCAN_lowest_sites": {"cell 1": {"from_its_crystal_eV": 3.15, "film's_bonds_changed": {"broken": {"Si–O": 1}}, "neighbours_Å": "O 1.74, O 1.94, Si 2.14", "guest's_Bader_charge_e": 0.13, "cell's_moment_μB": 0, "highest_filled_level": {"over_the_film's_valence_edge_eV": 3.3, "share_on_the_guest": 0.84}, "lowest_empty_level": {"over_the_film's_valence_edge_eV": 5.34, "share_on_the_guest": 0.51}, "atoms_within_3.6_Å_of_the_guest_xyz": "O -0.32 -0.98 -1.40; O 0.01 1.06 1.62; Si 0.90 1.60 -1.11; Si -1.43 0.56 2.30; O -2.60 0.72 1.20; O 1.53 2.53 0.08; Si 0.74 2.58 1.47; O -0.27 2.55 -1.74; Si -0.50 -2.49 -1.86; O -1.29 -0.98 2.78; O 2.08 1.25 -2.14"}, "cell 2": {"from_its_crystal_eV": 3.11, "film's_bonds_changed": {"broken": {"Si–O": 1}}, "neighbours_Å": "O 1.75, O 1.92, Si 2.14", "guest's_Bader_charge_e": 0.11, "cell's_moment_μB": 0, "highest_filled_level": {"over_the_film's_valence_edge_eV": 2.95, "share_on_the_guest": 0.83}, "lowest_empty_level": {"over_the_film's_valence_edge_eV": 5.32, "share_on_the_guest": 0.51}, "atoms_within_3.6_Å_of_the_guest_xyz": "O -0.54 0.71 -1.50; O 0.44 -1.16 1.46; Si 2.06 0.59 0.03; Si 1.70 -1.99 0.73; Si 0.04 -0.08 -2.77; O 2.75 -0.91 0.15; O 0.22 -1.70 -2.53; Si -0.68 -1.37 2.65; O -2.10 -1.20 1.92; O 2.49 1.27 1.43; O 1.15 -2.96 -0.42; O 2.66 1.50 -1.16; O 0.60 3.05 1.77"}}}, "+1": {"mean_from_its_crystal_eV": {"r²SCAN": 2.5, "r²SCAN+rVV10": 2.45, "PBEsol": 3.07}, "mean_from_the_free_atom_eV": {"r²SCAN": -2.09, "r²SCAN+rVV10": -2.4, "PBEsol": -2.39, "HSE06": -2.06, "DD-PBE0": -2.11}, "r²SCAN_lowest_sites": {"cell 1": {"from_its_crystal_eV": 2.54, "charge_correction_in_that_eV": 0.45, "film's_bonds_changed": "none", "neighbours_Å": "O 2.03, O 2.04, O 2.05, O 2.28", "guest's_Bader_charge_e": 0.76, "cell's_moment_μB": 1.0, "guest's_Hirshfeld_moment_μB": 0.94, "highest_filled_level": {"over_the_film's_valence_edge_eV": 2.45, "share_on_the_guest": 0.91}, "lowest_empty_level": {"over_the_film's_valence_edge_eV": 4.64, "share_on_the_guest": 0.82}, "atoms_within_3.6_Å_of_the_guest_xyz": "O 0.96 0.92 1.53; O 1.71 -1.05 -0.36; O -0.98 -1.18 -1.37; O -1.55 0.68 1.53; Si -1.41 -2.35 -0.27; Si -0.37 1.49 2.33; O -0.04 -2.83 0.49; Si 1.56 -2.55 0.34; O -2.46 -1.66 0.73; Si 3.08 -0.22 -0.80; Si 2.44 1.67 1.38; O 3.06 1.19 -0.02; Si -2.80 -0.39 1.68; Si -0.31 -1.69 -2.80; O 0.75 -0.60 -3.25; O 0.96 1.92 -2.71"}, "cell 2": {"from_its_crystal_eV": 2.46, "charge_correction_in_that_eV": 0.43, "film's_bonds_changed": "none", "neighbours_Å": "O 2.02, O 2.11, O 2.17, O 2.31", "guest's_Bader_charge_e": 0.77, "cell's_moment_μB": 1.0, "guest's_Hirshfeld_moment_μB": 0.95, "highest_filled_level": {"over_the_film's_valence_edge_eV": 2.54, "share_on_the_guest": 0.94}, "lowest_empty_level": {"over_the_film's_valence_edge_eV": 4.5, "share_on_the_guest": 0.85}, "atoms_within_3.6_Å_of_the_guest_xyz": "O -1.55 -0.95 -0.88; O 0.98 1.69 0.78; O 1.43 -1.47 -0.69; O -1.51 1.20 1.28; Si -0.39 2.38 1.42; O 2.57 -0.52 1.53; Si -1.54 -0.96 -2.55; Si -2.58 -1.84 0.06; Si 2.84 -1.40 0.18; O -2.67 -1.12 1.47; O -0.08 -1.56 -2.89; Si 1.16 -2.27 -2.13; Si -2.49 0.26 2.23; Si 2.36 2.58 0.44; O -1.73 0.55 -3.09"}}}, "+2": {"mean_from_its_crystal_eV": {"r²SCAN": 4.44, "r²SCAN+rVV10": 4.31, "PBEsol": 5.38}, "mean_from_the_free_atom_eV": {"r²SCAN": -0.16, "r²SCAN+rVV10": -0.53, "PBEsol": -0.08, "HSE06": -0.36, "DD-PBE0": -1.39}, "r²SCAN_lowest_sites": {"cell 1": {"from_its_crystal_eV": 4.28, "charge_correction_in_that_eV": 1.75, "film's_bonds_changed": "none", "neighbours_Å": "O 1.95, O 2.00, O 2.01, O 2.13, O 2.14", "guest's_Bader_charge_e": 1.34, "cell's_moment_μB": 2.0, "guest's_Hirshfeld_moment_μB": 1.7, "lowest_empty_level": {"over_the_film's_valence_edge_eV": 0.39, "share_on_the_guest": 0.84}, "atoms_within_3.6_Å_of_the_guest_xyz": "O 0.95 1.52 0.76; O -1.58 -1.23 -0.01; O 1.07 -1.22 -1.19; O 0.87 -1.42 1.33; O -0.07 1.52 -1.49; Si 1.22 -2.38 0.02; Si 0.58 2.63 -0.45; Si -2.36 -1.30 1.50; Si -1.37 -2.65 -0.94; Si 0.47 -1.54 -2.76; Si 0.21 -1.58 2.90; Si 2.02 1.65 2.06; O -2.74 0.19 1.89; O -0.06 -3.35 -0.24; Si 0.42 1.39 -3.10; O -0.95 -2.25 -2.44; O -1.32 -1.97 2.53; O 0.22 -0.15 -3.48; O 2.70 0.22 2.26"}, "cell 2": {"from_its_crystal_eV": 4.59, "charge_correction_in_that_eV": 1.69, "film's_bonds_changed": "none", "neighbours_Å": "O 2.02, O 2.06, O 2.08, O 2.09", "guest's_Bader_charge_e": 1.39, "cell's_moment_μB": 2.0, "guest's_Hirshfeld_moment_μB": 1.74, "lowest_empty_level": {"over_the_film's_valence_edge_eV": -0.17, "share_on_the_guest": 0.88}, "atoms_within_3.6_Å_of_the_guest_xyz": "O -1.67 -0.89 -0.71; O 0.35 -2.03 0.05; O -0.58 1.87 -0.70; O 1.36 0.54 -1.50; O 1.08 0.30 2.41; Si -1.19 -2.46 -0.40; O -1.51 -0.03 2.33; Si 0.56 1.94 -1.92; Si -0.33 0.94 2.97; Si -2.18 2.48 -0.70; Si -3.17 -0.34 -1.32; Si 1.71 -3.01 0.44; Si 3.02 0.21 -1.74; O -0.55 2.46 2.44; O -3.04 1.26 -1.30"}}}}, "doubts": ["The cells are too small for a higher charge, which may be stabler."], "run_times": ["the guest's starting places, by geometry alone, 2 runs: 16 to 17 s each on 4 vCPUs (Intel Xeon).", "relaxations with a learned potential, and not DFT, 16 runs (109 atoms): 5 to 37 s each on one shared H100.", "relaxations at each charge, in r²SCAN at the searches' cutoff, in our DFT code, 2 runs (109 atoms): 169 to 185 s each on one H100.", "single points in r²SCAN, then r²SCAN+rVV10, then PBEsol, with the search for lower states, in our DFT code, 10 runs (108 to 109 atoms): 68 to 510 s each on 8 vCPUs (AMD EPYC, AMD EPYC 9755, Intel Xeon).", "single points in HSE06, then DD-PBE0, with the search for lower states, in our DFT code, 2 runs (108 atoms): 13 to 14 s each on one H200.", "single points in HSE06, then DD-PBE0, with the search for lower states, in our DFT code, 8 runs (109 atoms): 30 to 61 s each on one H100.", "relaxations of the film with the guest taken out, in r²SCAN at the searches' cutoff, in our DFT code, 2 runs (108 atoms): 255 to 426 s each on 4 vCPUs (AMD EPYC 9755).", "the free atom in r²SCAN, in our DFT code (1 atoms): 366 s on 8 vCPUs (AMD EPYC).", "the free atom in r²SCAN+rVV10, in our DFT code (1 atoms): 402 s on 8 vCPUs (AMD EPYC).", "the free atom in PBEsol, in our DFT code (1 atoms): 344 s on 8 vCPUs (AMD EPYC).", "the free atom in HSE06, in our DFT code (1 atoms): 171 s on 8 vCPUs (AMD EPYC).", "the free atom in DD-PBE0, in our DFT code (1 atoms): 242 s on 8 vCPUs (AMD EPYC).", "the guest's own crystal, relaxed in r²SCAN, in our DFT code (1 atoms): 9 s on 8 vCPUs (AMD EPYC).", "the guest's own crystal, relaxed in r²SCAN+rVV10, in our DFT code (1 atoms): 8 s on 8 vCPUs (AMD EPYC).", "the guest's own crystal, relaxed in PBEsol, in our DFT code (1 atoms): 8 s on 8 vCPUs (AMD EPYC)."]}